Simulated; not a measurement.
{"formula": "CaLaAuGe", "space_group": "F-43m", "property": "Bader charges", "method": {"name": "r²SCAN, with Bader's analysis of the density", "program": "our DFT code", "known_error": "In our tests on over 100 crystals, our DFT code's and VASP's mean charges of an element differed by 0.01 e in the median, and by about 0.3 e at most, in perchlorates, where our DFT code's match a calculation with all the electrons."}, "notes": ["A Bader charge is not an oxidation state: in a salt it's usually smaller, and in an alloy it also counts how the atoms share the space.", "Our own script averages the atoms' charges, and gives any maximum of the density on a bond between two like atoms of a non-metal or metalloid to those atoms.", "Electrons between the atoms, as in an electride, count as an atom's unless the density has a maximum there.", "The values leave out spin–orbit coupling."], "caution": "The crystal's structure or ground state is in some doubt; see the notes after the results.", "structure": {"cell": {"a": 7.409}, "sites": [["Ca", "4a", 0, 0, 0], ["La", "4b", 0.5, 0.5, 0.5], ["Au", "4c", 0.25, 0.25, 0.25], ["Ge", "4d", 0.75, 0.75, 0.75]], "relaxed_in": "r²SCAN", "starting_structure": "a calculated one from the Alexandria database"}, "values": {"mean_charges_e": {"Ca": 1.38, "La": 1.49, "Au": -1.3, "Ge": -1.58}, "mean_basin_volumes_Å3": {"Ca": 14.2, "La": 22.9, "Au": 31.7, "Ge": 32.8}}, "ground_state": {"method": "r²SCAN", "program": "our DFT code", "energy_above_hull_meV_per_atom": 54, "magnetic_order": "none"}, "notes_on_the_results": {"notes": ["The remaining notes are on the crystal's structure and ground state.", "The ground state's bands, in r²SCAN, touch or overlap only slightly, and that functional can close a real gap."]}, "run_times": {"this_property": ["Our DFT code, r²SCAN single point with Bader charges (4 atoms, 13×13×13 k-mesh): 14 s on 4 vCPUs (AMD EPYC)."]}}